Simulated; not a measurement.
{"formula": "Sr3(PO4)2", "space_group": "R-3m", "property": "the elastic constants, and the bulk, shear and Young's moduli", "method": {"name": "small strains, starting from the crystal as relaxed in r²SCAN", "program": "our DFT code", "run_in": "r²SCAN", "as_run": ["Our DFT code strained the relaxed crystal, in r²SCAN."], "in_general": "The cell is strained slightly along each independent direction, its atoms are relaxed, and the elastic constants are read from the stresses, in the ground state's own method and magnetic order. The moduli are Hill's means for a dense polycrystal at 0 K. They say how a perfect crystal gives at first, and nothing of when it yields or breaks. Our DFT code, VASP or ABINIT gives the forces and stresses, and our own scripts fit the constants to them. Outside our DFT code they also relax the atoms, and they correct VASP's stress for its cutoff."}, "notes": ["Our DFT code strained the relaxed crystal, in r²SCAN."], "values": {"bulk_modulus_in_GPa": 96, "shear_modulus_in_GPa": 49, "Young's_modulus_in_GPa": 127}, "structure": {"cell": {"a": 5.391, "c": 19.821}, "sites": [["Sr", "3a", 0, 0, 0], ["Sr", "6c", 0, 0, 0.2066], ["P", "6c", 0, 0, 0.4067], ["O", "6c", 0, 0, 0.3294], ["O", "18h", 0.156, 0.844, 0.5668]], "relaxed_in": "r²SCAN", "starting_structure": "a measured one from the Crystallography Open Database"}, "notes_on_the_results": {"notes": ["Elastic constants in GPa (atoms relaxed under strains of about 1%, x along a and y in the plane of a and b): C₁₁ = 159, C₁₂ = 65.9, C₁₃ = 55.0, C₃₃ = 201, C₄₄ = 47.2, C₁₄ = −10.7.", "A polycrystal, by Hill's mean: bulk modulus 96.5 GPa, shear modulus 49.4 GPa, Young's modulus 127 GPa, Poisson's ratio 0.28."]}, "run_times": {"this_calculation": ["Our DFT code, r²SCAN relaxation in a fixed cell for the elastic constants, 4 runs (13 atoms, 128 k-points, 5 steps): 5 to 11 s each on 16 vCPUs (AMD EPYC), summing to 36 s.", "Our DFT code, r²SCAN relaxation in a fixed cell for the elastic constants (13 atoms, 128 k-points, 2 steps): 9 s on 4 vCPUs (AMD EPYC).", "Together these used 10 vCPU-minutes."]}}